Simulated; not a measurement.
{"step": "Al(N(CH3)2)(Cp)* → Al(Cp)* + N(CH3)2*", "abbreviations": {"Cp": "cyclopentadienyl, C5H5"}, "face": "NiAl(100)", "about": "Part of a network of reactions for the thermal atomic layer deposition of NiAl on itself. The slab was cut from the crystal at rev-vdW-DF2's lattice (a = 2.881 Å), and is 8.6 Å thick, with its lowest 57% of atoms held and Al outermost. In rev-vdW-DF2 its surface energy is 26% above that of the lowest face that was tried, (110), at chemical potentials midway between those of the film's equilibria with its two neighbouring solids. In rev-vdW-DF2's tests of this slab with Cl, CO and an adatom, a finer k-mesh than the energies' moved an energy of adsorption by up to 0.02 eV (1.4%), a wider cell (where the site was the same) by 0.007 eV (0.4%), and more held layers by 0.03 eV (1.9%), where the percentages are of those energies' mean size.", "method": "Plane-wave PAW DFT in our DFT code. rev-vdW-DF2 made the structures and vibrations, from starts that learned potentials proposed, and r²SCAN+rVV10, optB88-vdW and RPBE are single points on those structures. optB88-vdW is close kin to rev-vdW-DF2, so their agreement shows little, and RPBE has no dispersion, so it binds large fragments too weakly. A star marks what is adsorbed. Each fragment is alone in its cell on a clean face, where a film that grows is crowded and rough. Energies are electronic, with no zero-point energy unless they say so. The slab is Al48Ni36, with its lowest 48 atoms held, in a cell of 1.00 nm² by 25 Å, with a dipole correction. Its k-mesh is 2×2 shifted for structures and 3×3 shifted for energies, which are extrapolated from a Gaussian smearing of 0.2 eV. Each energy had a search for lower electronic states. rev-vdW-DF2's also tested for a magnet, and the other methods have spin only where it found one. Wavenumbers are with the slab held still, so by the reduced mass the stretch of a bond to one of its atoms is too low, by up to about half where that atom is much the lighter. Reactants and products are each at their lowest found, and apart, from runs that aren't among those timed here. Atoms count as bonded within 1.22 times the sum of their covalent radii plus 0.1 Å, and hollows of different stacking aren't told apart.", "search": "The learned potential PET-MAD began 18 scans and 40 guesses with the bonds half made, and refined the lowest, which it also tried at 24 other places. Another learned potential climbed from 32 copies of the lowest tops. DFT tried 2 of the lowest paths, and a lower one may exist. Moves between sites and conformers are taken to be faster than the step. One calculator jumped between all these structures, which is the likely cause of any warning on its trajectory's energy.", "known_errors": ["Against 15 barriers of small molecules on Ru, Rh, Ir and NiAl, derived from measurements (three are those of functionals that match molecular beams, one of them RPBE), the mean absolute error was 0.41 eV (46% of the mean size) in rev-vdW-DF2, 0.50 (55%) in r²SCAN+rVV10, 0.35 (39%) in optB88-vdW and 0.16 (18%) in RPBE. On average rev-vdW-DF2 put the 7 from the gas 0.56 eV (77%) too low, the 5 splittings on the surface 0.29 eV (31%) too low and the 3 recombinations 0.28 eV (22%) too high. In rev-vdW-DF2, 29 differences between them of over 0.2 eV (0.87 on average) were 58% off, and 86% had the right sign. So rev-vdW-DF2 missed our pass mark (0.2 eV and 25%, with differences under 50% off and 85% right in sign). RPBE met it. Trends between faces are barely tested. No measured case had a halogen, a precursor or a large ligand, or was on Mo or a silicide.", "In all 26 whole reactions that were checked against tabulated enthalpies (of metal halides, carbonyls and RuO₄), all four methods put the way from the gaseous precursor to the film too far uphill, by a mean 1.6 to 1.9 eV a molecule (47% to 57% of the mean size). Their spread doesn't show this error, and how it's shared among the steps is unknown.", "A random 162 steps were searched again on PET-MAD alone, about three times as hard and from another seed. In rev-vdW-DF2 its top was over 0.1 eV lower (about 14% of a typical barrier) in 24, and that much higher in 11. Only 10 of the lower ones were converged saddles that lead to the products, and those were at most 0.5 eV lower.", "As a test of the program alone, VASP made r²SCAN+rVV10 single points on the same structures for 1099 steps of smaller fragments without spin. Its barriers differed from our DFT code's by a mean 0.004 eV (0.6% of their mean size), and by at most 0.03."], "outcome": "The top is a saddle that was converged on DFT's forces, with a negative curvature along its mode. DFT relaxations from its two sides gave the structures before and after it. Those could stop at 0.05 eV/Å, so either may be a shelf and no true minimum.", "top_above_the_reactants_eV": {"rev-vdW-DF2": 1.08, "r²SCAN+rVV10": 1.13, "optB88-vdW": 1.11, "RPBE": 1.07, "range": "0.06 eV, 5% of their mean size (0.05 eV without RPBE)"}, "reaction_energy_eV": {"rev-vdW-DF2": 0.15, "r²SCAN+rVV10": 0.23, "optB88-vdW": 0.17, "RPBE": -0.01, "range": "0.24 eV, 171% of their mean size (0.08 eV without RPBE)", "signs": "too near zero to tell"}, "rates": {"about": "By transition-state theory, at kT/h over the highest in free energy of the top and the two sides, with no tunnelling, diffusion or count of equivalent paths. Where two fragments meet, a constant is per site, and is to be multiplied by both coverages. The adsorbate's atoms vibrate harmonically on a rigid slab, with imaginary modes and those under 50 cm⁻¹ raised to that, which understates the entropy of what is loosely bound.", "°C": [200, 300, 400], "forward": {"rev-vdW-DF2_zero_point_change_to_the_top_eV": -0.04, "rev-vdW-DF2_prefactor_over_the_top_at_300_°C_per_s": "9.5e+12", "log10_rate_constant_per_s": {"rev-vdW-DF2": [1.9, 3.9, 5.3], "r²SCAN+rVV10": [1.4, 3.4, 4.9], "optB88-vdW": [1.6, 3.6, 5.0], "RPBE": [2.0, 3.9, 5.3], "range": [0.6, 0.5, 0.4], "range_without_RPBE": [0.5, 0.5, 0.4]}}, "backward": {"rev-vdW-DF2_zero_point_change_to_the_top_eV": -0.01, "rev-vdW-DF2_prefactor_over_the_top_at_300_°C_per_s": "4.6e+12", "log10_rate_constant_per_s": {"rev-vdW-DF2": [2.9, 4.6, 5.8], "r²SCAN+rVV10": [3.2, 4.9, 6.1], "optB88-vdW": [2.8, 4.5, 5.8], "RPBE": [1.2, 3.2, 4.6], "range": [2.0, 1.7, 1.5], "range_without_RPBE": [0.4, 0.4, 0.3]}}}, "in_rev-vdW-DF2": {"apart": {"Al(N(CH3)2)(Cp)*": "Al to 4 Al; N to 1 Al; C to 1 Al (×4)", "Al(Cp)*": "Al to 4 Al; C to 1 Al (×4)", "N(CH3)2*": "N to 2 Al"}, "along_the_path": {"before": {"eV_against_the_top_on_the_structures_mesh": -1.1, "parting_Al1–N6_Å": 1.97, "bonded": "Al to 4 Al; N to 1 Al; C to 1 Al (×4)"}, "top": {"eV_against_the_top_on_the_structures_mesh": 0.0, "parting_Al1–N6_Å": 3.07, "bonded": "Al to 4 Al and 1 Ni; N to 1 Al; C to 1 Al (×4)"}, "after": {"eV_against_the_top_on_the_structures_mesh": -0.28, "parting_Al1–N6_Å": 3.61, "bonded": "Al to 4 Al and 1 Ni; N to 2 Al; C to 1 Al (×4)"}}, "at_the_top": {"bonds_to_the_slab_Å": {"Al1–Al(s)": [2.51, 2.7, 2.84, 2.97], "Al1–Ni(s)": [2.78], "N6–Al(s)": [1.93], "C11–Al(s)": [2.03], "C13–Al(s)": [2.07], "C17–Al(s)": [2.11], "C19–Al(s)": [2.04]}, "own_bonds_Å": {"C2–N6": 1.47, "N6–C7": 1.46, "C11–C13": 1.55, "Al1–C15": 1.96, "C13–C15": 1.53, "Al1–C17": 2.43, "C15–C17": 1.54, "C11–C19": 1.56, "C17–C19": 1.57}, "bader_charge_e": -3.21, "bader_charges_e": {"Al1": 0.76, "C2": 0.32, "N6": -1.38, "C7": 0.32, "C11": -0.61, "C13": -0.57, "C15": -0.62, "C17": -0.69, "C19": -0.61}, "work_function_eV": {"clean": 4.22, "with_it": 3.82}, "d_band_centre_of_the_bonded_atoms_when_clean_eV": -1.98, "largest_move_of_a_slab_atom_Å": 0.35, "wavenumbers_cm-1": "135i 100 140 149 151 178 193 197 224 233 250 264 273 308 369 404 487 500 535 646 668 699 796 835 861 888 909 918 937 960 976 995 1020 1023 1063 1105 1114 1127 1130 1179 1189 1196 1217 1378 1386 1403 1418 1426 1449 2834 2879 2889 2889 2921 2922 2926 2939 2956 2975 2985", "structure_Å": "Al1 0.00 0.00 1.73; C2 2.08 2.47 2.75; H3 1.41 2.03 3.51; H4 1.50 3.19 2.16; H5 2.87 3.03 3.29; N6 2.70 1.47 1.89; C7 3.54 0.61 2.72; H8 4.20 1.21 3.36; H9 4.18 -0.05 2.11; H10 2.94 -0.05 3.38; C11 -2.63 3.01 1.85; H12 -2.97 3.61 2.71; C13 -1.14 2.59 2.00; H14 -0.57 3.36 2.54; C15 -1.16 1.24 2.71; H16 -1.23 1.28 3.81; C17 -2.35 0.53 2.03; H18 -2.74 -0.33 2.59; C19 -3.42 1.66 1.81; H20 -4.14 1.62 2.65; Ni(s) 0.11 0.32 -1.03; Al(s) -0.43 2.43 0.07; Al(s) 2.18 0.87 0.13; Al(s) -2.09 -0.03 0.01; Al(s) 0.48 -1.88 0.13; Al(s) -2.82 3.95 0.06; Al(s) -4.37 1.54 0.01"}}, "doubts": ["Some of these results are doubtful; see the notes after them."], "notes_on_the_results": {"doubts": ["Al(N(CH3)2)(Cp)* has a ring that lies on the slab, and holds its Al by only one carbon, so it's well on the way to splitting.", "Al(Cp)* has a ring that lies on the slab, and holds its Al by only one carbon, so it's well on the way to splitting."]}, "run_times": ["a search for a fragment's poses with the learned potential PET-MAD (104 atoms): 863 s on 16 vCPUs (Intel Xeon).", "a search for a step's saddles with the learned potential PET-MAD (104 atoms): 984 s on 16 vCPUs (AMD EPYC).", "rev-vdW-DF2 search for a saddle and its ends in our DFT code, with the learned potential PET-MAD choosing the steps, 2 runs (104 atoms): 304 to 464 s each on 16 vCPUs (AMD EPYC).", "rev-vdW-DF2 relaxation of a slab in our DFT code (84 atoms): 53 s on 16 vCPUs (Intel Xeon).", "rev-vdW-DF2 single point on a slab in our DFT code, with a search for lower electronic states, 3 runs (84 to 104 atoms): 25 to 516 s each on 16 vCPUs (AMD EPYC, Intel Xeon).", "r²SCAN+rVV10 single point on a slab in our DFT code, with a search for lower electronic states, 2 runs (84 to 104 atoms): 134 to 214 s each on 16 vCPUs (AMD EPYC, Intel Xeon).", "optB88-vdW single point on a slab in our DFT code, with a search for lower electronic states, 2 runs (84 to 104 atoms): 37 s each on 16 vCPUs (AMD EPYC).", "RPBE single point on a slab in our DFT code, with a search for lower electronic states, 2 runs (84 to 104 atoms): 33 to 58 s each on 16 vCPUs (AMD EPYC, Intel Xeon).", "searches for saddles and their ends with a learned potential, and not DFT (104 atoms): 28 s on one shared H100.", "rev-vdW-DF2 force constants of an adsorbate by finite differences in our DFT code, 4 runs (104 atoms): 357 to 983 s each on 16 vCPUs (AMD EPYC, Intel Xeon)."]}